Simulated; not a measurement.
{"formula": "Na3In3OsO8", "space_group": "R-3m", "property": "magnetic ground state among collinear orders", "method": {"name": "r²SCAN", "program": "dft", "known_error": "On insulators without a U in our tests, it told rightly whether a magnet has a net moment or is an antiferromagnet in 124 of 135, missed measured ordered moments by 0.4 μB on average, and gave an order to 9 of 22 that really have none. Its competing phases and elements may have used any of our builds. Put on one zero, their energies agreed within 0.13 meV per atom in nine of ten, but about one magnetic run in fifty ended in another state."}, "notes": ["The moments are spins alone, and a site's is that within a sphere whose radius is about 0.4 of its atom's shortest bond. That holds only a third to three quarters of a 4d or 5d ion's spin.", "A label such as O2 counts that element's sites, in the structure's order.", "The values with spin–orbit coupling rest on a further run, with no atom moved and the spins started along c. All the others leave it out.", "With spin–orbit coupling a gap in r²SCAN is usually too narrow, so it needn't be nearer the real one than the gap without.", "The magnetic orders were compared without spin–orbit coupling, which is strong on Os, and can change which is lowest."], "caution": "Some of these results are doubtful; see the notes after them.", "structure": {"cell": {"a": 6.462, "c": 16.23}, "sites": [["Na", "9d", 0.5, 0, 0.5], ["In", "9e", 0.5, 0, 0], ["Os", "3a", 0, 0, 0], ["O", "6c", 0, 0, 0.262], ["O", "18h", 0.1545, 0.8455, 0.0655]], "relaxed_in": "r²SCAN", "starting_structure": "a calculated one from the Alexandria database"}, "values": {"magnetic_order": "ferromagnetic", "kind_of_order_is_decided_in_this_method": false, "net_moment_μB_per_formula_unit": 2.0, "magnetisation_T": 0.12, "site_moments_μB": {"Os": 1.06, "O2": 0.04}, "with_spin_orbit": {"sizes_of_spin_moments_μB": {"Os": 0.95}, "net_spin_moment_μB_per_formula_unit": 1.86}, "without_it_on_the_same_k_points": {"sizes_of_spin_moments_μB": {"Os": 1.06}, "net_spin_moment_μB_per_formula_unit": 2.0}, "list_of_orders": [{"order": "parallel spins", "energy_meV_per_magnetic_atom": 0}, {"order": "spins opposed in none of the Os–Os pairs at 6.46 Å and all at 6.57 Å", "energy_meV_per_magnetic_atom": 0.2}, {"order": "spins opposed in 2/3 of the Os–Os pairs at 6.46 Å and 1/3 at 6.57 Å", "energy_meV_per_magnetic_atom": 2.1}, {"order": "spins opposed in 2/3 of the Os–Os pairs at 6.46 Å and 2/3 at 6.57 Å", "energy_meV_per_magnetic_atom": 2.4}]}, "ground_state": {"method": "r²SCAN", "program": "dft", "energy_above_hull_meV_per_atom": 63}, "notes_on_the_results": {"notes": ["By their coarse meshes of k-points, the list's energies can be several meV off.", "The magnetic order is undecided, since the lowest states are too close to rank with confidence. One of them has opposed spins and no net moment, and the values are for another.", "This is the lowest state found from five collinear starts. The list's distances and energies, per Os, are from rougher runs with fewer k-points, on the structure relaxed from parallel spins. With the full k-points, and relaxed only where that promised a gain, the best other state lies 0.2 meV per Os higher. In the rougher runs, an opposed order at +2.4 meV per Os has a gap in r²SCAN that is 0.07 eV wider than parallel spins'. The list leaves out the state without moments, which lies at +653.", "Without a U, the gap in r²SCAN of a compound with moments on an open d shell can be several times too narrow.", "By the formula's charges, its Os has four 5d electrons, and in an octahedron spin–orbit coupling usually leaves such an ion with no moment (J = 0). So the real crystal may well have no moments on Os, and no order of them. In our tests K₂OsBr₆ and Ba₂YIrO₆ kept their moments even with the coupling, though both are really non-magnetic (Warzanowski et al., doi:10.1103/PhysRevB.108.125120, 2023; and Hammerath et al., arXiv:1707.06027, 2017)."]}}